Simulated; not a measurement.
{"formula": "Rb2MgSe2", "space_group": "Ibam", "property": "orbital make-up of the electronic states", "method": {"name": "r²SCAN+rVV10, with Löwdin's projections of the states", "program": "our DFT code", "known_error": "In our tests on 61 crystals, our DFT code and VASP agreed within 0.05 eV on a centre and 1 point on a share nine times in ten, but another choice of orbitals often changes a share by 10 to 60% of itself, and typically moves a centre by 0.1 eV, or by 0.3 for an early metal's d and 0.7 for a metal's p."}, "notes": ["Our DFT code projects the states on free atoms' orbitals, made orthogonal by Löwdin's method, and our own script averages over energy, so counts and shares are approximate.", "A shell's centre is the mean energy of the middle 80% of its filled states, over all its element's atoms, and its marks are the means around their 10% and 90% points. Its count includes its share of the bonds, so a formally empty shell has one too.", "Energies are from the valence-band top, and states are counted down to −17 eV. A shell may have gaps between its marks, so its centre is a mean and needn't be a level. Weight in a distant band can pull a mark far out, and the centre too.", "The shares of the highest filled and the lowest empty state are means over any states that are degenerate with them. Those within 0.3 eV can differ, since a flatter band nearby can outweigh that state.", "These states are calculated without spin–orbit coupling, which would split Rb 4p and Se 4p.", "The remaining notes are on the crystal's structure and ground state.", "The gap in r²SCAN+rVV10 is typically 20 to 30% too narrow, by our tests."], "caution": "Some of these results are doubtful; see the notes after them.", "structure": {"cell": {"a": 7.317, "b": 13.668, "c": 6.628}, "sites": [["Rb", "8j", 0.1586, 0.3523, 0], ["Mg", "4a", 0, 0, 0.25], ["Se", "8j", 0.1913, 0.1027, 0]], "relaxed_in": "r²SCAN+rVV10", "starting_structure": "a calculated one, made by putting other elements into a structure from the Materials Project or the Crystallography Open Database and relaxing it with the learned potential PET-OMat"}, "values": {"filled_shells": {"Rb 4p": {"electrons_per_atom": 6.0, "centre_eV": -10.6, "lower_mark_eV": -11.0, "upper_mark_eV": -10.4}, "Se 4p": {"electrons_per_atom": 5.4, "centre_eV": -1.05, "lower_mark_eV": -2.4, "upper_mark_eV": -0.3}}, "shares_within_0.3_eV_of_the_valence_band_top_percent": {"Se 4p": 97, "the rest": 3}, "shares_within_0.3_eV_of_the_conduction_band_bottom_percent": {"Se 4p": 4, "the rest": 96}, "shares_of_the_highest_filled_state_percent": {"Se 4p": 98, "the rest": 2}, "shares_of_the_lowest_empty_state_percent": {"the rest": 100}}, "ground_state": {"method": "r²SCAN+rVV10", "program": "our DFT code", "energy_above_hull_meV_per_atom": 0, "magnetic_order": "none"}, "notes_on_the_results": {"notes": ["The highest energy at which Rb 4p holds most of the states is −10.22 eV, and the next band begins 7.45 eV above that.", "The rest of the states lies in shells that aren't named, such as most elements' outer s, or in no orbital, as between the atoms. At the conduction-band bottom it is so large that the named shells are a poor description. Most metals' empty p shells aren't projected on, so their neighbours' counts and shares take in part of that weight."]}, "run_times": {"this_property": ["Our DFT code, r²SCAN+rVV10 single point with density of states (10 atoms, 5×5×5 k-mesh, 10×10×10 k-mesh for the density of states): 70 s on 16 vCPUs (Intel Xeon)."]}}